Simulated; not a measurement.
{"formula": "Y4SiBiSe2", "space_group": "P2/m", "property": "optical response and colour of a metal", "method": {"name": "r²SCAN+rVV10", "program": "dft", "known_error": "In our tests on 21 metals, its reflectance near 633 nm missed the measured one by 4 percentage points in the median, but by 19 to 28 in copper, TiN and AuAl₂, and in an earlier test by 38 in VN."}, "notes": ["The spectrum is that of independent particles, without local fields or spin–orbit coupling. The free electrons' damping isn't calculated, but taken as 0.1 eV. The transitions between bands are smeared by 0.1 eV, and their lifetimes, which would smooth peaks and dips, are left out.", "A reflectance is a flat surface's at normal incidence, and the colour is that of its mirror reflection in daylight. They and ε are means over polarisations. The film is free-standing and has that mean ε, and the sunlight is AM1.5G. The sphere is far smaller than the wavelength, and a value for a range is a mean over photon energy.", "The lowest plasmon is taken as the first energy at which ε₁ rises through zero with an ε₂ under 2, or under 5 if that zero is sharp. The strongest peak of energy loss can lie far higher."], "structure": {"cell": {"a": 7.217, "b": 4.186, "c": 7.32, "beta": 109.51}, "sites": [["Y", "2m", 0.2506, 0, 0.7679], ["Y", "2n", 0.2423, 0.5, 0.2334], ["Si", "1a", 0, 0, 0], ["Bi", "1f", 0, 0.5, 0.5], ["Se", "1e", 0.5, 0.5, 0], ["Se", "1g", 0.5, 0, 0.5]], "relaxed_in": "r²SCAN+rVV10", "starting_structure": "a calculated one from the Alexandria database"}, "values": {"unscreened_plasma_energy_of_free_electrons_eV": 3.59, "least_unscreened_plasma_energy_over_polarisations_eV": 3.38, "polarisation_of_plasmon_and_onset": "none, as they are those of the mean ε", "lowest_plasmon_eV": 0.92, "interband_onset_eV": null, "width_of_clear_window_above_plasmon_eV": 0.03, "reflectance_percent": {"450 nm": 34, "550 nm": 35, "633 nm": 37, "650 nm": 37}, "permittivity_at_633_nm": {"ε1": 7.1, "ε2": 10}, "interband_ε2": {"0.5 eV": 0.9, "0.75 eV": 0.26, "1 eV": 1.6, "1.25 eV": 5.6, "1.5 eV": 7.9, "2 eV": 9.9, "3 eV": 8.5, "5 eV": 8.5}, "colour_CIELAB": {"L*": 66, "a*": 1, "b*": 2, "C*": 2}, "sunlight_absorbed_by_an_opaque_piece_percent": 62, "daylight_through_a_10_nm_film_percent": 41, "width_of_hyperbolic_range_eV": 0.03, "absorption_of_a_small_sphere_in_water_um2_per_um3": {"400 to 700 nm": 14, "700 to 1350 nm": 6.5}, "mean_interband_ε2_from_800_to_2500_nm": 3.2}, "ground_state": {"method": "r²SCAN+rVV10", "program": "dft", "energy_above_hull_meV_per_atom": 62, "magnetic_order": "none"}, "notes_on_the_results": {"notes": ["The free electrons' plasma energy is 3.59 eV (3.7 along b, 3.7 at 3° from a and 3.4 nearly perpendicular to the ab plane). With the transitions between bands, the lowest plasmon lies at 0.92 eV, where the mean ε₁ rises through zero and ε₂, with the free electrons' part, is 2.3. With such a loss a zero counts only if its width is under a fifth of its energy, and this one's width is 0.10 eV, which depends on the assumed damping.", "Up to 8 eV, the mean ε₂ of the transitions between bands has a local peak of 10 at 2.0 eV. It is already over 1 at 0.3 eV, the lowest energy that is looked at, so no onset is given. But it falls under 1 higher up. Counting only energies below 5 eV, it stays there longest from 0.49 eV, and that stretch ends at 0.95 eV. It stays under 1 from the plasmon up to 0.95 eV, which is a clear window of 0.03 eV, less than the transitions are smeared by.", "At 633 nm, depending on the polarisation, the reflectance runs from 34 to 38%, a contrast of 4 points.", "Between 0.5 and 5 eV, a small sphere of it in water absorbs with its most prominent peak at 0.91 eV, where its cross-section for each volume is 22 μm² per μm³ and ε is −3.5 + 2.0i for the polarisation that absorbs most. By 5 eV that cross-section has risen further, to 46. The sphere's plasmon needs ε₁ near −3.5 and a small ε₂.", "From 5.64 eV to 6.75 eV, ε₁ is negative for one polarisation and positive for another, and that is the widest of several such stretches. But to count as hyperbolic it has to be larger in size than ε₂ in both, and no such range is 0.05 eV wide. Within that stretch it comes nearest at 6.41 eV, where ε is −1.1 + 7.2i at 8° from c and 1.1 + 7.2i nearly perpendicular to the bc plane."]}, "run_times": {"this_property": ["r²SCAN+rVV10 single point with independent-particle optics (8 atoms, 288 k-points, 72-point k-mesh for the optics, 127 bands, k·p interpolation between the k-points): 26 s on 16 vCPUs (AMD EPYC)."]}}